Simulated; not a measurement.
{"formula": "RbAg(SO4)2", "space_group": "P-1", "property": "electric field gradients and quadrupole couplings", "method": {"name": "r²SCAN", "program": "dft", "known_error": "In our tests on 74 crystals, 83 quadrupole couplings of various elements lay typically 10% from the measured ones, and within 25% four times in five, though small ones can be far off."}, "notes": ["The gradients are for atoms at rest. Vzz is the tensor's principal value of largest size. A coupling is the size of eQVzz/h, for the isotope's tabulated quadrupole moment Q (Stone, IAEA, INDC(NDS)-0833, 2021). A site's number counts its element's sites in the structure's order.", "The remaining notes are on the crystal's structure and ground state.", "In our tests on oxides and fluorides of Cu or Ag that is beyond divalent, the gap in r²SCAN was typically 45 to 65% narrower than HSE06's, which may itself be too wide."], "caution": "Some of these results are doubtful; see the notes after them.", "values": {"sites": {"Rb": {"Vzz_1e21_V_per_m2": -2.74, "asymmetry": 0.52, "Vzz_axis": "at 31° to its shortest bond (to O)", "isotope": "87Rb", "quadrupole_coupling_size_MHz": 8.83, "highest_NQR_line_MHz": 4.61}, "Ag": {"Vzz_1e21_V_per_m2": -4.87, "asymmetry": 0.04}, "S": {"Vzz_1e21_V_per_m2": -4.15, "asymmetry": 0.82, "isotope": "33S", "quadrupole_coupling_size_MHz": 6.96, "highest_NQR_line_MHz": 3.85}, "O1": {"Vzz_1e21_V_per_m2": 13.7, "asymmetry": 0.91, "isotope": "17O", "quadrupole_coupling_size_MHz": 8.51, "highest_NQR_line_MHz": 2.28}, "O2": {"Vzz_1e21_V_per_m2": 13.8, "asymmetry": 1.0, "isotope": "17O", "quadrupole_coupling_size_MHz": 8.56, "highest_NQR_line_MHz": 2.27}, "O3": {"Vzz_1e21_V_per_m2": 11.9, "asymmetry": 0.25, "isotope": "17O", "quadrupole_coupling_size_MHz": 7.39, "highest_NQR_line_MHz": 2.19}, "O4": {"Vzz_1e21_V_per_m2": 11.6, "asymmetry": 0.24, "isotope": "17O", "quadrupole_coupling_size_MHz": 7.18, "highest_NQR_line_MHz": 2.13}}}, "structure": {"cell": {"a": 4.268, "b": 5.014, "c": 8.952, "alpha": 76.27, "beta": 88.05, "gamma": 73.04}, "sites": [["Rb", "1a", 0, 0, 0], ["Ag", "1g", 0, 0.5, 0.5], ["S", "2i", 0.4484, 0.6223, 0.7326], ["O", "2i", 0.2181, 0.7372, 0.5907], ["O", "2i", 0.2466, 0.5944, 0.3077], ["O", "2i", 0.3173, 0.4587, 0.8615], ["O", "2i", 0.4811, 0.1272, 0.2412]], "relaxed_in": "r²SCAN", "starting_structure": "a calculated one from the Alexandria database"}, "ground_state": {"method": "r²SCAN", "program": "dft", "energy_above_hull_meV_per_atom": 17, "magnetic_order": "none"}, "notes_on_the_results": {"notes": ["Where the asymmetry is near 1, Vzz's sign and axis say little."]}, "run_times": {"this_property": ["r²SCAN single point with electric field gradients (12 atoms, 240 k-points): 9 s on 16 vCPUs (Intel Xeon)."]}}